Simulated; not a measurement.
{"material": "amorphous Ti₅₀Nb₃₂La₁₈ oxide", "nominal_atomic_percent": {"La": 5.86, "Nb": 10.42, "O": 67.43, "Ti": 16.29}, "how_its_cells_were_made": "The learned potential PET-MAD-S 1.6 cooled 6 melts of about 98 atoms (starting temperature 3200 to 3900 K) at 71 to 260 K/ps, with its pressure corrected to DFT's, to 45% of their starting temperature, and then to 300 K in a few ps. VASP, in r²SCAN+rVV10 without spin, then relaxed each glass's atoms and volume at 0 K. Springs kept the hot anions from pairing. So fast a quench leaves more disorder than a real glass has, and the composition may really crystallise or unmix.", "cell": "Number 6 of 6. One cell's values scatter about the glass's.", "atoms_in_the_cell": {"La": 6, "Nb": 10, "O": 66, "Ti": 16}, "structure": {"method": "A learned potential's quench, last relaxed in r²SCAN+rVV10 by our DFT code.", "cubic_cell_side_angstrom": 10.834, "positions_angstrom": {"La": [[4.58, 6.12, 10.63], [2.41, 9.78, 5.06], [10.69, 7.92, 0.26], [5.09, 10.49, 9.41], [8.66, 1.66, 8.6], [6.34, 3.91, 4.96]], "Nb": [[1.99, 1.27, 8.04], [10.29, 3.62, 4.58], [1.74, 5.15, 8.47], [2.27, 10.28, 1.58], [8.19, 10.44, 0.52], [1.31, 4.88, 1.24], [3.24, 2.32, 10.75], [8.19, 9.1, 7.78], [8.94, 4.97, 10.42], [6.27, 2.9, 0.86]], "O": [[4.19, 10.24, 2.47], [1.32, 3.09, 4.56], [3.41, 0.47, 0.2], [9.55, 0.4, 10.51], [1.74, 8.95, 2.88], [9.74, 8.49, 8.8], [8.48, 3.36, 3.8], [2.65, 1.4, 6.28], [6.15, 9.99, 0.69], [6.96, 2.93, 7.4], [9.31, 7.68, 6.54], [6.5, 2.01, 9.87], [4.54, 3.41, 6.78], [7.95, 5.41, 6.23], [0.81, 0.67, 1.58], [4.0, 1.83, 8.85], [6.38, 9.03, 3.48], [1.63, 2.09, 9.78], [7.45, 6.04, 3.82], [3.1, 5.52, 1.81], [6.12, 7.07, 1.41], [9.18, 8.12, 3.9], [8.53, 10.57, 2.5], [1.62, 9.35, 0.18], [7.07, 4.66, 0.19], [3.45, 7.44, 4.26], [0.09, 5.43, 10.58], [8.4, 5.84, 8.91], [1.95, 3.53, 7.62], [0.93, 6.58, 2.01], [2.27, 3.03, 1.45], [2.6, 10.26, 8.28], [8.39, 0.43, 4.82], [0.18, 3.87, 2.37], [9.36, 3.26, 10.08], [4.68, 3.62, 10.55], [8.64, 8.72, 0.68], [6.19, 4.19, 2.4], [3.76, 8.02, 1.4], [2.42, 4.76, 10.23], [2.55, 0.94, 3.34], [2.92, 5.07, 5.4], [0.24, 10.38, 5.13], [10.28, 1.69, 3.69], [10.25, 5.52, 4.67], [0.15, 5.66, 7.6], [6.75, 7.78, 8.03], [5.73, 5.06, 8.65], [0.24, 1.06, 7.54], [8.91, 5.95, 1.3], [4.82, 1.96, 1.61], [6.03, 10.55, 7.3], [1.34, 7.41, 9.12], [7.36, 8.95, 5.79], [4.12, 8.23, 9.45], [9.01, 10.64, 7.08], [4.17, 2.76, 4.28], [4.08, 8.52, 6.62], [7.74, 1.79, 1.38], [7.58, 10.15, 9.3], [6.43, 1.6, 3.71], [4.68, 10.74, 4.94], [1.44, 8.18, 6.69], [5.49, 6.05, 6.08], [9.8, 2.75, 6.12], [3.15, 6.23, 7.8]], "Ti": [[8.09, 9.49, 4.03], [7.22, 5.76, 2.03], [2.69, 7.21, 2.62], [8.83, 6.59, 4.98], [5.49, 3.17, 8.37], [2.76, 8.36, 8.3], [3.81, 6.54, 5.94], [0.01, 7.5, 7.57], [1.16, 2.02, 2.77], [8.26, 1.54, 3.24], [10.05, 0.75, 5.75], [6.93, 6.02, 7.63], [5.58, 9.54, 5.98], [4.64, 1.14, 3.45], [3.04, 3.22, 5.66], [5.43, 8.9, 1.94]]}}, "density": {"method": "The volume that VASP's r²SCAN+rVV10 gave after the learned potential's quench.", "known_error": "It was 4% from the measured density (root mean square) in 45 oxide glasses and dense films.", "g_per_cm3": 4.68}, "thermal_conductivity": {"method": "Calculated by the harmonic theory of Allen and Feldman, in r²SCAN+rVV10 without spin, by our plane-wave PAW DFT code. That relaxed the cell's atoms again at its volume, to 0.003 eV/Å, and found its force constants by perturbation theory, at 500 eV and Γ. They were interpolated to 4×4×4 wavevectors, with the long-ranged forces of the Born charges. A mode's diffusivity sums its couplings to the others by the heat flux, and we gave that sum's delta function a Gaussian's standard deviation of 1.2 meV, which is four spacings of the lower half of the modes. The modes have Bose–Einstein statistics, and the structure is frozen at every temperature. Anharmonicity, the long free paths of sound waves, any electrons' heat and a film's interfaces are left out.", "known_error": "It usually reads low, and it failed its check on films. For about 55 bulk oxide glasses at room temperature, it gave a median 0.8 of the measured value, and 0.65 to 1.1 for eight in ten. About a quarter of those were measured as diffusivities, which we multiplied by our own heat capacities. For 19 oxide and nitride films the median was 0.8 too, but that range was 0.5 to 1.6, and it predicted the changes between one laboratory's films no better than assuming none. In–Zn and In–Ga–Zn oxides read 0.45 to 0.75, and no oxide of Hf or Zr could be checked. Other temperatures are nearly unchecked, and the cold values can be much lower still, as Si₃N₄'s was at 100 K.", "at_300_k_w_per_m_k": 0.873, "along_x_y_and_z_at_300_k_w_per_m_k": [0.853, 0.913, 0.852], "by_temperature_w_per_m_k": {"100 K": 0.416, "150 K": 0.589, "200 K": 0.715, "250 K": 0.807, "300 K": 0.873, "400 K": 0.957, "500 K": 1.0, "600 K": 1.03}}, "dielectric_response": {"method": "Perturbation theory in r²SCAN+rVV10 by our DFT code, on a shifted 2×2×2 mesh, with the ions' part from the harmonic modes at Γ. One soft mode can dominate that part in a cell.", "known_error": "These weren't themselves checked against measurements. In 356 oxide cells both constants were a median 2% above those of a method in VASP, whose static constant erred by about 25% against measured oxides. That one was 1.6 to 1.8 times too high for five of nine films with much La or Zr, and only 0.4 to 0.6 of the four highest measured constants, those of Nb₂O₅, SrTa₂O₆, LaLuO₃ and a bismuth borate.", "electronic_dielectric_constant": 4.87, "static_dielectric_constant": 25.5, "mean_born_charges_e": {"La": 4.47, "Nb": 5.96, "O": -2.54, "Ti": 5.08}}, "notes_on_the_results": {"remarks": ["1 of the 6 melts showed Bragg peaks at first, and ended amorphous only when cooled again, faster."]}, "run_times": ["r²SCAN+rVV10 relaxation, perturbation theory with a field and Allen–Feldman sums in our DFT code (98 atoms): 566 s on 16 vCPUs (AMD EPYC)."]}